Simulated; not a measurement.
{"material": "amorphous SiO₂/largely crystalline HfO₂ with an oxide layer of 75% Sr and 25% Ge", "family": "dipole layers between amorphous silica and largely crystalline hafnia", "design": {"dopant": "Ge", "codopant": "Sr", "share": 75}, "added_cations_1e14_per_cm2": {"Ge": 1.81, "Sr": 5.44}, "method": "Learned potentials made this structure. NEP89 quenched the two films, and PET-MAD relaxed them, and then, with every mass set to 25 u, melted the middle of the stack at 5000 K, held it at 3200 K for 4.5 ps, cooled it to 1400 K in 9 ps and then to 100 K, and relaxed it. r²SCAN at 500 eV (PAW, Γ point, dipole correction) then relaxed it for up to 12 steps, towards 0.12 eV/Å. Atoms tagged 0 stayed where the potentials put them, and those tagged 2 moved as one body. The undoped stacks' and crystalline oxides' values were calculated beforehand in the DFT code, with the same PAW files. A threshold shift is the vacuum step of a blank, which is the same stack with a layer of HfO₂, less this stack's.", "check_against_measurements": "This method missed its check: for six elements, differences between mean shifts were 0.32 V off, where 0.25 was allowed and predicting no change gives 0.44. That supports a large change's direction, and not its size. The other quantities are unchecked. No measured shift was compared for Ge. Measured with Sr alone, in other stacks: the most negative of five caps of unknown dose (Kirsch et al., Applied Physics Letters, 2008), whose shifts were 0.25 to 0.6 V in size (Sivasubramani et al., VLSI Symposium 2007).", "limits": "There is no silicon channel, gate metal or fixed charge, and the layer was put at the interface by hand. The potentials have no explicit long-range electrostatics. PET-MAD's energies favour large dipoles more than r²SCAN's do, so it probably exaggerates differences between layers. The slab's free faces can set its gap. The melt's height is fixed by an assumed volume for each oxide, which the added thickness mostly repeats.", "note": "This is one small glass. Its step scatters from glass to glass by 0.6 to 1.2 V, depending on the layer, so only the mean of many is a prediction. A state's shares are as the DFT code divides it among the atoms, and another division would give other shares.", "zero_of_the_shifts": "The blank only adds HfO₂ to HfO₂, which should shift nothing, yet its vacuum step lies 0.26 ± 0.05 V from that of the stack with no layer, for an unknown cause. So the zero of these shifts is unsure by about that much, and those from the blank were mostly more negative than the measured ones.", "threshold_shift_of_all_cells_V": {"mean": -0.923, "standard_error": 0.083, "cells": 128, "mean_from_the_stack_with_no_layer": -0.659}, "r2SCAN": {"vacuum_step_hafnia_less_silica_eV": -0.58, "slab_gap_eV": 4.127, "highest_filled_state_shares": {"O": 0.94, "Si": 0.06, "Hf": 0.0, "Ge": 0.0, "Sr": 0.01}, "lowest_empty_state_shares": {"O": 0.43, "Si": 0.01, "Hf": 0.52, "Ge": 0.03, "Sr": 0.01}, "threshold_shift_V": -1.316, "largest_force_left_eV_per_angstrom": 0.992, "dopants": {"Ge": {"effective_coordination_number": 4.82, "oxygen_bond_angstrom": 1.836, "share_of_its_oxygens_on_Si": 0.25, "share_of_its_oxygens_on_Hf": 0.5}, "Sr": {"effective_coordination_number": 5.27, "oxygen_bond_angstrom": 2.54, "share_of_its_oxygens_on_Si": 0.72, "share_of_its_oxygens_on_Hf": 0.34}}, "Si_O_Si_bridges": 40, "oxygens_on_one_Si": 16, "O_O_bonds": 0}, "structure_from_the_learned_potentials": {"cell_angstrom": [10.5, 10.5, 29.0], "elements": "O O O O Si Si O Si Si Si Si O O Si O O O O Si O O O Si O O O Si Si O Si Si Si Si O O O O Si O O O Si O Si O O O O Si O O O O O O Si Si O Si O O O O O Si O O O O Si O O Hf O O O O O O O O O O O O O O Hf O Hf O Hf O O Hf O O O O O Hf Hf O Hf O O O O O Hf O Hf Hf Hf O Hf O Hf O Hf O O O O O O Hf Hf Hf O Hf O O O Hf Hf Hf O O O O Hf Hf O O O Ge O O Sr O O Sr Ge Sr O Sr Sr O O Sr O", "tags": "111001101011111101001001001001000101011101111011100000110100111010100101112111121122211222112212121121212222222112221212121211122212112121121112111111111111111111", "positions_angstrom": [[1.724, 3.794, 10.87], [6.963, 2.798, 16.39], [8.716, 7.41, 11.745], [1.158, 9.436, 7.24], [10.282, 9.322, 8.046], [7.45, 6.62, 12.271], [5.571, 9.827, 9.783], [3.871, 9.848, 6.554], [0.597, 2.99, 11.734], [7.702, 5.45, 6.506], [4.228, 0.02, 9.432], [4.931, 8.802, 12.381], [0.976, 6.369, 10.648], [6.023, 4.145, 16.347], [10.478, 6.962, 15.183], [10.493, 1.855, 10.694], [6.388, 6.367, 6.306], [0.071, 0.304, 14.726], [8.786, 3.986, 8.899], [4.925, 8.612, 6.384], [10.287, 4.457, 9.172], [4.45, 1.598, 8.876], [5.206, 7.167, 7.067], [8.464, 0.251, 11.122], [5.641, 7.363, 8.632], [8.546, 9.056, 5.466], [1.059, 7.419, 16.268], [4.771, 2.083, 7.362], [7.656, 3.997, 5.771], [1.151, 5.055, 9.858], [1.164, 9.407, 5.628], [3.706, 4.853, 7.962], [9.131, 0.048, 5.869], [4.813, 4.935, 9.235], [3.899, 6.18, 7.027], [8.029, 3.691, 10.317], [9.299, 10.493, 7.499], [8.347, 3.761, 11.932], [6.519, 6.48, 10.868], [0.646, 10.265, 11.92], [9.624, 7.906, 7.586], [10.067, 0.294, 10.838], [2.443, 8.596, 11.87], [7.28, 0.993, 12.129], [5.367, 9.249, 15.002], [0.422, 7.996, 5.22], [3.112, 0.367, 10.68], [7.621, 5.021, 12.67], [5.223, 6.402, 9.917], [3.931, 3.467, 7.131], [6.352, 2.299, 7.23], [4.395, 0.877, 6.319], [0.125, 0.099, 5.163], [2.744, 9.601, 5.369], [6.747, 7.468, 13.474], [2.303, 10.184, 11.954], [9.46, 7.758, 5.95], [3.984, 6.849, 10.809], [7.792, 2.586, 6.577], [8.871, 6.288, 5.73], [3.396, 6.796, 13.475], [8.112, 2.33, 12.674], [6.907, 5.548, 16.338], [8.246, 1.367, 5.587], [6.034, 8.995, 13.594], [8.867, 2.793, 7.788], [5.957, 1.595, 11.534], [2.251, 5.004, 8.661], [7.91, 5.144, 8.111], [3.758, 7.67, 12.234], [3.472, 9.816, 8.142], [10.26, 9.667, 9.626], [1.431, 2.488, 17.668], [2.137, 6.187, 16.439], [1.5, 9.456, 23.835], [5.894, 7.779, 17.981], [1.842, 8.854, 16.251], [8.293, 4.265, 18.293], [5.658, 5.974, 19.866], [6.743, 5.958, 23.837], [3.208, 9.51, 20.122], [2.901, 3.967, 18.213], [1.815, 7.706, 22.018], [9.558, 9.461, 23.785], [9.554, 5.965, 23.792], [0.451, 0.381, 17.728], [3.036, 0.71, 18.113], [5.595, 0.708, 23.406], [4.345, 4.215, 21.825], [8.187, 5.961, 22.315], [5.874, 0.716, 17.976], [4.626, 7.782, 19.692], [4.345, 0.708, 21.82], [7.07, 4.21, 22.022], [7.07, 6.06, 18.456], [7.069, 0.709, 22.021], [3.163, 5.822, 20.145], [4.301, 5.968, 23.783], [8.423, 5.982, 20.163], [0.449, 4.362, 17.88], [5.599, 4.21, 23.409], [4.476, 0.732, 19.651], [7.069, 7.71, 22.024], [4.365, 4.09, 19.699], [1.818, 0.708, 22.018], [9.597, 0.71, 21.831], [9.557, 2.459, 23.786], [6.744, 9.46, 23.837], [1.815, 4.212, 22.012], [2.933, 9.457, 22.301], [4.302, 9.461, 23.774], [9.868, 0.658, 19.748], [1.976, 9.424, 18.301], [0.352, 0.708, 23.412], [9.596, 4.212, 21.832], [5.594, 7.709, 23.41], [0.506, 9.394, 19.769], [0.353, 4.208, 23.413], [8.49, 2.539, 20.222], [0.35, 7.707, 23.416], [8.371, 7.669, 18.226], [1.499, 5.954, 23.836], [8.458, 9.418, 20.108], [1.5, 2.462, 23.829], [5.648, 4.215, 18.008], [3.264, 2.411, 20.251], [7.147, 2.442, 18.488], [2.935, 5.959, 22.304], [8.185, 9.46, 22.314], [4.302, 2.46, 23.774], [9.771, 4.2, 19.684], [6.743, 2.459, 23.833], [3.142, 7.674, 18.347], [5.751, 9.513, 19.83], [8.187, 2.459, 22.312], [9.786, 7.656, 19.672], [2.934, 2.461, 22.299], [5.724, 2.46, 19.886], [0.463, 2.374, 19.497], [9.597, 7.706, 21.831], [0.447, 5.931, 19.919], [1.922, 5.808, 18.47], [7.247, 9.492, 18.322], [4.344, 7.708, 21.822], [0.533, 7.498, 17.897], [4.815, 4.047, 15.355], [9.747, 0.568, 16.339], [10.097, 2.331, 16.451], [8.417, 9.974, 16.423], [0.448, 7.286, 12.768], [2.292, 1.926, 15.744], [7.018, 10.253, 13.157], [7.571, 8.685, 9.869], [1.49, 1.249, 14.381], [4.148, 2.865, 11.143], [8.383, 0.833, 18.452], [9.303, 4.659, 16.012], [4.409, 6.916, 15.706], [2.722, 0.366, 13.371], [1.261, 2.475, 13.088], [4.763, 1.117, 15.848], [9.939, 4.061, 12.123]]}, "structure_after_r2SCAN": {"cell_angstrom": [10.5, 10.5, 29.0], "elements": "O O O O Si Si O Si Si Si Si O O Si O O O O Si O O O Si O O O Si Si O Si Si Si Si O O O O Si O O O Si O Si O O O O Si O O O O O O Si Si O Si O O O O O Si O O O O Si O O Hf O O O O O O O O O O O O O O Hf O Hf O Hf O O Hf O O O O O Hf Hf O Hf O O O O O Hf O Hf Hf Hf O Hf O Hf O Hf O O O O O O Hf Hf Hf O Hf O O O Hf Hf Hf O O O O Hf Hf O O O Ge O O Sr O O Sr Ge Sr O Sr Sr O O Sr O", "tags": "111001101011111101001001001001000101011101111011100000110100111010100101112111121122211222112212121121212222222112221212121211122212112121121112111111111111111111", "positions_angstrom": [[1.724, 3.652, 10.908], [7.526, 1.811, 15.679], [8.729, 7.141, 11.49], [1.158, 9.436, 7.24], [10.282, 9.322, 8.046], [7.51, 6.338, 12.087], [5.717, 9.901, 9.658], [3.871, 9.848, 6.554], [0.629, 2.826, 11.765], [7.702, 5.45, 6.506], [4.313, 0.034, 9.381], [5.161, 8.505, 12.291], [1.077, 6.253, 10.78], [6.703, 3.221, 15.618], [10.95, 6.094, 14.691], [10.497, 1.682, 10.763], [6.388, 6.367, 6.306], [0.606, -0.653, 14.327], [8.786, 3.986, 8.899], [4.925, 8.612, 6.384], [10.276, 4.46, 9.25], [4.45, 1.598, 8.876], [5.206, 7.167, 7.067], [8.469, 0.052, 11.235], [5.641, 7.363, 8.632], [8.546, 9.056, 5.466], [1.656, 6.474, 15.653], [4.771, 2.083, 7.362], [7.656, 3.997, 5.771], [1.205, 4.967, 9.927], [1.164, 9.407, 5.628], [3.706, 4.853, 7.962], [9.131, 0.048, 5.869], [4.865, 4.91, 9.129], [3.899, 6.18, 7.027], [8.048, 3.493, 10.268], [9.299, 10.493, 7.499], [8.358, 3.52, 11.869], [6.452, 6.297, 10.823], [0.756, 9.999, 11.783], [9.624, 7.906, 7.586], [10.067, 0.133, 10.885], [2.606, 8.379, 12.204], [7.254, 0.765, 12.249], [5.574, 8.632, 14.946], [0.422, 7.996, 5.22], [3.158, 0.022, 10.57], [7.586, 4.768, 12.542], [5.202, 6.327, 9.83], [3.931, 3.467, 7.131], [6.352, 2.299, 7.23], [4.395, 0.877, 6.319], [0.125, 0.099, 5.163], [2.744, 9.601, 5.369], [6.995, 7.135, 13.413], [2.419, 9.951, 11.87], [9.46, 7.758, 5.95], [3.94, 6.921, 10.576], [7.792, 2.586, 6.577], [8.871, 6.288, 5.73], [3.954, 6.196, 13.131], [8.139, 2.118, 12.67], [7.614, 4.58, 15.645], [8.246, 1.367, 5.587], [6.238, 8.593, 13.518], [8.867, 2.793, 7.788], [5.801, 1.336, 11.949], [2.251, 5.004, 8.661], [7.91, 5.144, 8.111], [3.929, 7.404, 12.134], [3.472, 9.816, 8.142], [10.164, 9.576, 9.621], [2.344, 1.565, 17.406], [2.666, 5.19, 15.785], [2.08, 8.467, 23.142], [6.556, 6.79, 17.314], [2.472, 7.879, 15.623], [8.972, 3.275, 17.568], [6.293, 4.965, 19.155], [7.323, 4.968, 23.144], [3.808, 8.513, 19.435], [3.675, 3.129, 17.544], [2.395, 6.716, 21.325], [10.138, 8.471, 23.092], [10.134, 4.976, 23.099], [1.111, -0.555, 17.158], [3.729, -0.269, 17.458], [6.175, -0.281, 22.713], [4.925, 3.226, 21.132], [8.767, 4.972, 21.622], [6.595, -0.246, 17.399], [5.245, 6.785, 19.037], [4.925, -0.281, 21.127], [7.651, 3.221, 21.329], [7.746, 5.054, 17.76], [7.65, -0.28, 21.328], [3.791, 4.896, 19.486], [4.881, 4.979, 23.09], [9.026, 4.965, 19.482], [1.163, 3.329, 17.342], [6.179, 3.22, 22.716], [5.144, -0.268, 19.006], [7.649, 6.72, 21.331], [5.059, 3.166, 19.04], [2.398, -0.281, 21.324], [10.177, -0.28, 21.138], [10.137, 1.47, 23.093], [7.324, 8.47, 23.144], [2.396, 3.222, 21.319], [3.513, 8.468, 21.608], [4.882, 8.471, 23.082], [10.475, -0.322, 19.067], [2.586, 8.453, 17.656], [0.932, -0.282, 22.719], [10.176, 3.222, 21.139], [6.175, 6.72, 22.717], [1.114, 8.406, 19.148], [0.933, 3.219, 22.72], [9.028, 1.51, 19.514], [0.93, 6.717, 22.723], [9.029, 6.635, 17.564], [2.079, 4.965, 23.143], [9.035, 8.546, 19.319], [2.08, 1.472, 23.136], [6.304, 3.23, 17.279], [3.784, 1.445, 19.467], [7.752, 1.502, 17.792], [3.516, 4.97, 21.611], [8.765, 8.47, 21.621], [4.882, 1.471, 23.081], [10.382, 3.217, 19.027], [7.324, 1.47, 23.14], [3.818, 6.694, 17.636], [6.337, 8.5, 19.17], [8.767, 1.47, 21.619], [10.413, 6.678, 19.015], [3.514, 1.472, 21.606], [6.309, 1.517, 19.216], [1.033, 1.407, 19.009], [10.178, 6.717, 21.138], [1.052, 4.972, 19.278], [2.539, 4.873, 17.838], [7.827, 8.447, 17.57], [4.924, 6.718, 21.129], [1.203, 6.573, 17.306], [5.489, 3.172, 14.591], [10.234, -0.424, 15.902], [10.817, 1.358, 15.63], [8.996, 8.829, 15.863], [0.312, 7.413, 12.703], [2.847, 1.419, 15.426], [7.114, 9.982, 13.297], [7.573, 8.585, 9.773], [1.556, 0.874, 14.347], [4.099, 2.756, 12.706], [9.201, 0.073, 17.513], [10.106, 3.76, 15.236], [4.948, 6.233, 15.299], [2.883, 0.392, 13.105], [1.186, 2.305, 13.199], [5.188, 0.423, 15.399], [9.926, 3.849, 12.169]]}, "run_times": ["melt and quench of 2 cells with the learned potential PET-MAD, 64 runs (162 atoms): 2,434 to 6,188 s each on 4 vCPUs (AMD EPYC, Intel Xeon).", "r²SCAN relaxation, 128 runs (162 atoms): 106 to 1,242 s each on 16 vCPUs (AMD EPYC, Intel Xeon).", "HSE06 single point, 4 runs (162 atoms): 413 to 866 s each on 16 vCPUs (AMD EPYC, Intel Xeon)."]}